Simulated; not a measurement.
{"formula": "KZnRhF6", "space_group": "Imma", "property": "effective masses", "method": {"name": "r²SCAN without spin–orbit coupling or phonons, as the bare bands' conductivity masses, averaged over each edge's carriers at 300 K", "program": "The DFT code and BoltzTraP2 26.3.1"}, "notes": ["A carrier's mass is the harmonic mean over directions.", "The distance to the next band is the least at one k-point, among the states within 0.1 eV of the edge.", "Values are capped at 50 mₑ. A heavier mass is only rough, and the interpolation's noise can make it far too light.", "The remaining notes are on the crystal's structure and ground state.", "In our tests on compounds of Rh, Ir, Pd, Pt or Au with oxygen or a halogen, the gap in r²SCAN was typically 30 to 50% narrower than HSE06's, which may itself be too wide."], "caution": "Some of these results are doubtful; see the notes after them.", "values": {"electron_mass_mₑ": 3.0, "electron_masses_by_direction_mₑ": {"along b": 1.1, "along a": 15, "along c": 29}, "electron_density_of_states_mass_mₑ": 5.1, "effective_density_of_conduction_states_at_300_K_per_cm3": 2.9e+20, "conduction_bottom_at": "Γ", "distance_to_the_next_conduction_band_eV": 0.72, "hole_mass_mₑ": 5.4, "hole_masses_by_direction_mₑ": {"along b": 1.9, "along a": 26, "along c": "over 50"}, "hole_density_of_states_mass_mₑ": 10, "effective_density_of_valence_states_at_300_K_per_cm3": 8e+20, "valence_top_at": "Γ", "distance_to_the_next_valence_band_eV": 0.02}, "structure": {"cell": {"a": 7.199, "b": 7.243, "c": 10.56}, "sites": [["K", "4e", 0, 0.25, 0.5772], ["Zn", "4c", 0.25, 0.25, 0.25], ["Rh", "4a", 0, 0, 0], ["F", "4e", 0, 0.25, 0.3184], ["F", "4e", 0, 0.25, 0.9231], ["F", "16j", 0.2064, 0.0469, 0.119]], "relaxed_in": "r²SCAN", "starting_structure": "a calculated one from the Alexandria database"}, "ground_state": {"method": "r²SCAN", "program": "dft", "energy_above_hull_meV_per_atom": 16, "magnetic_order": "none"}, "notes_on_the_results": {"notes": ["Holes, whose edge lies at Γ: 1.95 mₑ along b, 26.4 along a and over 140 along c, with a harmonic mean of 5.38. Their density-of-states mass, with all bands and valleys, is 10.1 mₑ. At the edge's own wavevector, the next band lies 0.07 eV lower. Among the states within 0.1 eV of the edge, that vertical distance falls to about 0.02 eV.", "The gap of these bands, 1.84 eV, is well under HSE06's with spin–orbit coupling, 3.64, but HSE06 can overstate the gaps of such compounds, so either may be the nearer."], "on_the_method": {"known_error": "We have no test on bands as narrow as its electrons' and holes', whose masses depend strongly on the functional, and whose real carriers often hop as small polarons."}}, "run_times": {"this_property": ["r²SCAN single point with band energies, 5 runs (18 atoms, 48 k-points): from 9 s (bands at 40 k-points) to 24 s (bands at 320 k-points) on 16 vCPUs, summing to 89 s.", "BoltzTraP2, band interpolation and Boltzmann transport (18 atoms, 7 bands, 512 irreducible k-points): 5 s on 4 vCPUs (AMD EPYC).", "Together these used 24 vCPU-minutes."]}}